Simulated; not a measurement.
{"formula": "BaGa2TeO6", "space_group": "C2/c", "property": "large polarons", "method": {"name": "r²SCAN, by Fröhlich's model and Feynman's solution of it, from the band masses, the Born charges and the vibrations at Γ", "program": "dft", "known_error": "In our tests on six simple semiconductors and halides, the electrons' coupling lay within 20% of the value that follows from measurements in five (listed by Devreese, arXiv:cond-mat/0004497) and was half of it in CuCl (whose measured phonon we took from memory), and holes, edges of d or f bands and compounds of Pb, Bi or Po weren't tested."}, "notes": ["Spin–orbit coupling is left out. Where an edge is made of the levels of Te, other than s levels, it can change that carrier's mass severalfold, and the other values change with the mass.", "Masses are in electron masses, at the polar phonons' energy from each band edge, and α is the Fröhlich coupling. The model leaves out short-range forces, which can trap a carrier whatever its α.", "Here k is in the reciprocal vectors of the cell that is given.", "The remaining notes are on the crystal's structure and ground state.", "The gap in r²SCAN is typically 20 to 30% too narrow, by our tests."], "structure": {"cell": {"a": 10.801, "b": 10.043, "c": 6.039, "beta": 107.36}, "sites": [["Ba", "4e", 0, 0.1554, 0.25], ["Ga", "8f", 0.2222, 0.0924, 0.816], ["Te", "4e", 0, 0.6346, 0.25], ["O", "8f", 0.1098, 0.3542, 0.0951], ["O", "8f", 0.1155, 0.2403, 0.6821], ["O", "8f", 0.1705, 0.0149, 0.0518]], "relaxed_in": "r²SCAN", "starting_structure": "a calculated one from the Alexandria database"}, "values": {"electron_frohlich_coupling": 4.82, "electron_polaron_binding_meV": 304, "electron_polaron_mass_m_e": null, "hole_frohlich_coupling": 6.3, "hole_polaron_binding_meV": null, "hole_polaron_mass_m_e": null, "mean_longitudinal_polar_phonon_meV": 57}, "ground_state": {"method": "r²SCAN", "program": "dft", "energy_above_hull_meV_per_atom": 74, "magnetic_order": "none"}, "notes_on_the_results": {"notes": ["ε∞ is 3.57 and ε₀ is 9.65, and 1/ε∞ − 1/ε₀, as a mean over directions, is 0.175. The longitudinal polar modes that screen most lie between 30 and 94 meV. One mean stands for them only roughly.", "Electrons, at a point near k = (0.55, 0, −0.06): the conductivity mass is 2.6, and α uses ⟨√m⟩² = 3.0. Summed over the polar modes, α is 4.82, and with a mean phonon of 59 meV the length √(ħ/2mω) is 4.6 Å. The polaron is bound by 304 meV, and its mass is 13. With the band's anisotropy, the coupling adds to the polaron's mass, to first order, as α = 6.01 would in a round band. By direction and band, the masses run from about 1.4 to 8.0 or more, so one mass stands for them only roughly. The polaron's mass counts as no value, since at so strong a coupling it rises steeply with any error in α, and the carrier may trap itself.", "Holes, at a point near k = (0, 0.67, 0): the conductivity mass is 4.9, and α uses ⟨√m⟩² = 5.0. Summed over the polar modes, α is 6.30, and with a mean phonon of 57 meV the length √(ħ/2mω) is 3.7 Å. The polaron is bound by 406 meV, and its mass is 49. With the band's anisotropy, the coupling adds to the polaron's mass, to first order, as α = 7.02 would in a round band. By direction and band, the masses run from about 2.4 to 11 or more, so one mass stands for them only roughly. The polaron's binding and mass count as no value, since so strongly coupled a carrier may well trap itself and hop, which a large polaron's model doesn't describe.", "Each band within 0.12 eV of an edge is calculated out to 0.4 Å⁻¹ from it, and interpolated smoothly between the calculated directions. The conductivity mass is from the carriers' mean squared speed in those bands, by Boltzmann's weights. Their kT is set to two fifths of the phonons' energy, so that a parabolic band's current would be carried at that energy.", "For the coupling and the range of masses, a band is taken as a parabola in each direction, which understates α and the polaron's mass where it flattens further out. Where it doesn't reach the phonons' energy, the parabola is fitted where it comes nearest to that, and is rough. In the coupling, a split-off band counts by its Boltzmann factor at 300 K, or is left out if it's over 0.04 eV away and flat in some direction. A polaron's mass is the conductivity mass times the factor that Feynman's whole solution gives for the ellipsoid that best fits its band."]}, "run_times": {"this_property": ["r²SCAN DFPT Γ-point phonons, permittivity and Born charges with their ground state (20 atoms, 36 k-points, further k-points of its own for the field's response): 30 s on 16 vCPUs (AMD EPYC).", "r²SCAN single point with band energies, 2 runs (20 atoms, 36 k-points): 9 s (bands at 197 k-points) and 53 s (bands at 196 k-points) on 16 vCPUs.", "r²SCAN single point with band energies (20 atoms, 36 k-points, bands at 1 k-point): 20 s on 4 vCPUs (Intel Xeon).", "Together these used 26 vCPU-minutes."]}}